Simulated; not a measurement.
{"title": "Electromigration barriers: the Si adatom on TiSi2(021)", "crystal": {"formula": "TiSi2", "structure": "C49", "space group": "Cmcm (63)", "r²SCAN conventional cell's edges in Å, and its angles": [3.527, 13.514, 3.565, 90.0, 90.0, 90.0]}, "face": "An ideal cut, bare and relaxed, with no search for a reconstruction or segregation. It has Si outermost. Of this plane's 6 ideal cuts it's the lowest in r²SCAN, at the exact composition. Of the 5 densest lattice planes that were compared, this has the lowest r²SCAN surface energy, as the mean of a cut's two sides. Those cuts are all between whole layers. A face with only part of its top layer wasn't among them, and can be lower.", "method": "Plane-wave PAW DFT, in a periodic slab of 90 atoms, 8.6 Å thick, with its lowest layers held, about 15 Å of vacuum and a dipole correction, at the perfect crystal's lattice at 0 K, with no spin–orbit coupling or zero-point energy. The learned potential PET-MAD proposed the starting structures, and gives none of the values. Structures and vibrations are r²SCAN's, without spin, with 0.25 eV of Gaussian smearing and k-points about 0.21 Å⁻¹ apart. Energies are single points on an interpolated mesh that is twice as fine, extrapolated from 0.15 eV of smearing to none, each with a search for lower electronic and magnetic states at 0.41 Å⁻¹. PBEsol and RPBE take those structures, scaled to their own volumes of the crystal. The smooth cutoff's middle is 360 eV in r²SCAN and 360 eV in the others. The vibrations of form 2, form 3, the saddle of hop 3, the saddle of hop 4 and the saddle of hop 5 were run separately, in 28 minutes on an H100, and aren't among its listed runs.", "lab_check": "This method missed its lab check. The main method differed from 11 measured barriers of a metal's own adatom, on faces of Al, Cu, Ir, Rh and W, by 22% on average (9 too high), and gave no value for 1 more. Our limit for passing is 20%. Vacancies, formation energies and compounds' faces are unchecked.", "our_tests": "In r²SCAN, on pure metals, larger slabs moved 47 defects' easiest barriers on average by 5% of their mean size (0.29 eV at most, and 8 by over 10%), their formation energies by 10% (0.22 eV, and 22), and 39 activation energies by 4% (0.28 eV, and 7). Denser k-points moved barriers and activation energies by under 1% on average, and δD's prefactor by up to twofold. Compounds' faces weren't tested so. A search can miss a lower form or route. ", "about": "As this defect travels it carries 1 Si atom with it. A migration barrier is the highest saddle of the lowest route found on which the defect advances without end, over the lowest form that has the same atoms, which needn't lie on that route. How much it carries depends on its number too, so the activation energy adds its formation energy, with atoms taken from or given to the bulk. That is an effective energy at 300 °C, with the chemical potentials that the bulk's single defects set at the exact composition. δD is its number per area in equilibrium, with its vibrations' entropy, times its diffusion coefficient and an atom's volume, on a terrace with no steps or thermal expansion. Neither δD nor the activation energy is given where it forms for under 0.15 eV in this slab, since a face with so cheap a defect wouldn't stay as it was cut. Rates are from classical harmonic transition-state theory, with the forms in equilibrium with each other, and are poor for barriers under about 0.15 eV. All methods use r²SCAN's vibrations of all the free atoms, in which any mode under 1.0 THz counts as that, but for a saddle's unstable one. Diffusion is that of a walk on the listed hops. A hop with no prefactor of its own takes that of r²SCAN's limiting one, and a form with no vibrations of its own takes the entropy of r²SCAN's lowest. The walk's count of parallel paths can be threefold off. The temperatures stand for a working chip, an accelerated test and the hottest step in making its wiring, at zero pressure. The current's force isn't calculated here. Lengths are in Å, volumes in Å³, charges in e and moments in μB. Bader charges are rough, and are left out where the program found their basins unstable.", "search": {"about": "The potential tried the extra atom's hops, alone and in exchange with a neighbour. The defect could have at most two further misplaced atoms or empty sites, within about 5 Å, and no deeper than 1.6 Å. It sought no saddle over 7 eV. r²SCAN screened the likely hops by single points, and refined the lowest routes by climbing-image elastic bands.", "on the potential": {"forms": 10, "elastic bands": 159}, "in r²SCAN": {"single points": 22, "relaxations": 7, "elastic bands": 10}}, "effective formation energy of its lowest form, eV": {"PBEsol": 0.02}, "supercell": [[8.8173, 7.6398, 0.0], [-8.8173, 7.6398, 0.0], [0.0, 0.0, 24.0]], "top layers of the clean face, in r²SCAN": {"Si": {"mean Bader charge": -0.54}, "Ti": {"mean Bader charge": 1.31}}, "forms, with energies over each method's lowest": [{"form": 1, "energy, eV": {"r²SCAN": 0.0, "PBEsol": 0.0, "RPBE": 0.0}, "in r²SCAN": {"parts": [{"part": "Si adatom", "height over the top": 1.16, "straight beneath": "Si, 4.3 down", "neighbours": {"Si": "1 at 2.24, 1 at 2.29", "Ti": "2 at 3.00"}, "Bader charge": 0.12}], "structure": {"elements, in order": "Si25Ti10Si36Ti20", "positions": [[-3.5269, 10.686, 6.5], [-3.5269, 7.5597, 6.866], [5.2904, 6.7349, 8.4463], [-3.5269, 11.2484, 8.8123], [-3.5269, 9.0223, 9.6532], [0.0, 10.686, 6.5], [0.0, 7.5597, 6.866], [0.0, 14.3747, 8.4463], [0.0, 11.2484, 8.8123], [0.0, 9.0223, 9.6532], [1.7635, 3.0462, 6.5], [-7.0539, 7.5597, 6.866], [1.7635, 6.7349, 8.4463], [1.7635, 3.6086, 8.8123], [-7.0539, 9.0223, 9.6532], [3.5269, 10.686, 6.5], [3.5269, 7.5597, 6.866], [-5.2904, 6.7349, 8.4463], [3.5269, 11.2484, 8.8123], [3.5269, 9.0223, 9.6532], [-1.7635, 3.0462, 6.5], [7.0539, 7.5597, 6.866], [-1.7635, 6.7349, 8.4463], [-1.7635, 3.6086, 8.8123], [7.0539, 9.0223, 9.6532], [-1.7635, 12.6163, 7.5185], [-1.7635, 9.3181, 7.7938], [1.7635, 12.6163, 7.5185], [1.7635, 9.3181, 7.7938], [3.5269, 4.9765, 7.5185], [-5.2904, 9.3181, 7.7938], [-3.5269, 4.9765, 7.5185], [5.2904, 9.3181, 7.7938], [0.0, 4.9765, 7.5185], [0.0, 1.6783, 7.7938], [-1.7631, 13.5314, 10.0361], [5.2904, 5.075, 11.6346], [-3.527, 9.6412, 12.0131], [7.0614, 7.4398, 12.8197], [-1.7241, 11.8578, 13.2495], [-3.5262, 11.2236, 14.7332], [1.7674, 13.5337, 10.0294], [0.007, 12.7243, 11.6142], [-0.0105, 9.6423, 12.0008], [-7.0464, 7.431, 12.8307], [1.7649, 11.834, 13.2704], [0.0214, 11.141, 14.7964], [-0.0202, 7.6526, 15.1295], [3.5266, 5.8916, 10.0362], [1.7563, 5.0843, 11.6145], [1.774, 2.0023, 12.0005], [3.5194, 7.4397, 12.8198], [3.4878, 4.2181, 13.2498], [1.7426, 3.5015, 14.7967], [-7.0341, 7.6529, 15.1296], [-3.5269, 5.895, 10.0397], [-5.2918, 5.0781, 11.6164], [3.523, 9.654, 11.9991], [-3.5268, 7.4531, 12.8745], [-3.5272, 4.2024, 13.2607], [3.5373, 11.122, 14.7843], [3.5188, 7.6817, 15.114], [-0.004, 5.894, 10.0295], [-1.7619, 5.0782, 11.6167], [-1.7595, 2.0143, 11.9992], [-0.0077, 7.4311, 12.8307], [-0.0015, 4.194, 13.2714], [-1.7749, 3.4817, 14.7843], [7.0622, 7.6817, 15.1137], [-3.529, 9.6083, 16.2842], [-3.5263, 7.5821, 15.2192], [-1.762, 10.9601, 10.6652], [-5.2858, 7.6657, 10.9899], [-1.7628, 9.2566, 13.8868], [5.2904, 6.0597, 14.0739], [1.76, 10.9595, 10.6638], [-1.7681, 7.6659, 10.9897], [1.7481, 9.2412, 13.8326], [0.0095, 13.6648, 14.0972], [3.5254, 3.3204, 10.6653], [0.0049, 0.026, 10.9833], [-5.2916, 9.2566, 13.887], [1.7539, 6.0252, 14.0975], [-3.527, 3.3189, 10.6586], [1.7584, 7.6658, 10.9834], [5.2903, 9.2497, 13.8261], [-5.2946, 6.0032, 14.0773], [0.0034, 3.3196, 10.6638], [5.2904, 7.6631, 10.9865], [0.0157, 1.6012, 13.8324], [-1.7596, 6.0029, 14.0775]]}}}, {"form": 2, "energy, eV": {"r²SCAN": 0.3, "PBEsol": 0.08, "RPBE": 0.28}, "in r²SCAN": {"parts": [{"part": "Si adatom", "height over the top": 0.49, "straight beneath": "Si, 2.5 down", "neighbours": {"Si": "2 at 2.35, 1 at 2.49", "Ti": "2 at 2.77"}}], "its vibrations' entropy over form 1's, in k": 0.9, "its share of these defects at 300 °C": 0.01}}, {"form": 3, "energy, eV": {"r²SCAN": 0.36, "PBEsol": 0.12, "RPBE": 0.3}, "in r²SCAN": {"parts": [{"part": "Si adatom", "height over the top": 0.64, "straight beneath": "Ti, 8.2 down", "neighbours": {"Si": "3 at 2.56, 1 at 2.77", "Ti": "2 at 2.66"}}], "its vibrations' entropy over form 1's, in k": 1.7}}, {"form": 4, "energy, eV": {"r²SCAN": 0.36, "PBEsol": 0.32, "RPBE": 0.29}, "in r²SCAN": {"parts": [{"part": "Si adatom", "height over the top": 1.34, "straight beneath": "Ti, 5.5 down", "neighbours": {"Si": "2 at 2.27", "Ti": "1 at 2.84"}}]}}, {"form": 5, "energy, eV": {"r²SCAN": 0.37, "PBEsol": 0.31, "RPBE": 0.36}, "in r²SCAN": {"parts": [{"part": "Si adatom", "height over the top": 0.23, "straight beneath": "no atom", "neighbours": {"Si": "1 at 2.32, 1 at 2.35, 1 at 2.37", "Ti": "1 at 2.73, 1 at 2.83"}}], "dumbbell": "Si and Si share Si's site, 2.32 Å apart.", "other atoms far off any site, with that distance": [["Si", 1.49]]}}, {"form": 6, "energy, eV": {"r²SCAN": 0.38, "PBEsol": 0.23, "RPBE": 0.36}, "in r²SCAN": {"parts": [{"part": "Si adatom", "straight beneath": "no atom", "neighbours": {"Si": "1 at 2.32, 1 at 2.39, 1 at 2.72", "Ti": "1 at 2.73, 1 at 2.78"}}], "dumbbell": "Si and Si share Si's site, 2.72 Å apart.", "other atoms far off any site, with that distance": [["Si", 1.51]]}}], "hops, with energies likewise": [{"hop": 1, "from form": 3, "to form": 6, "moves": ["Si goes 1.63 Å, from Si's site to off the sites", "Si goes 1.34 Å"], "saddle, eV": {"r²SCAN": 0.41, "PBEsol": 0.24, "RPBE": 0.38}, "r²SCAN Vineyard prefactor from form 1, THz": 6.6, "note": "To within 0.15 Å, its saddle is also that of hop 2, and they share its rate in the diffusion."}, {"hop": 2, "from form": 6, "to form": 2, "moves": ["Si goes 1.5 Å, from off the sites to Si's site"], "saddle, eV": {"r²SCAN": 0.41, "PBEsol": 0.24, "RPBE": 0.38}, "r²SCAN Vineyard prefactor from form 1, THz": 6.6, "note": "To within 0.15 Å, its saddle is also that of hop 1, and they share its rate in the diffusion."}, {"hop": 3, "from form": 5, "to form": 1, "moves": ["Si goes 1.5 Å, from off the sites to Si's site"], "saddle, eV": {"r²SCAN": 0.44, "PBEsol": 0.39, "RPBE": 0.41}, "r²SCAN Vineyard prefactor from form 1, THz": 4.5}, {"hop": 4, "from form": 5, "to form": 3, "moves": ["Si goes 1.54 Å, from off the sites to Si's site", "Si goes 1.29 Å"], "saddle, eV": {"r²SCAN": 0.46, "PBEsol": 0.27, "RPBE": 0.43}, "r²SCAN Vineyard prefactor from form 1, THz": 7.4}, {"hop": 5, "from form": 4, "to form": 1, "moves": ["Si goes 2.71 Å"], "saddle, eV": {"r²SCAN": 0.58, "PBEsol": 0.4, "RPBE": 0.46}, "r²SCAN Vineyard prefactor from form 1, THz": 21.0}, {"hop": 6, "from form": 3, "to form": 1, "moves": ["Si goes 3.63 Å"], "saddle, eV": {"r²SCAN": 0.66, "PBEsol": 0.53, "RPBE": 0.55}, "note": "To within 0.15 Å, its saddle is also that of this hop in another orientation, and they share its rate in the diffusion."}, {"hop": 7, "from form": 3, "to form": 4, "moves": ["Si goes 2.66 Å, from off the sites to Si's site", "Si goes 2.16 Å, from Si's site to off the sites"], "saddle, eV": {"r²SCAN": 1.12, "PBEsol": 0.99, "RPBE": 1.0}, "r²SCAN Vineyard prefactor from form 1, THz": 4.1}], "directions": {"along [100]": {"the hops in one period of r²SCAN's route, each in some orientation and sense": [1, 1], "limiting hop": {"r²SCAN": 1, "PBEsol": 1, "RPBE": 1}, "migration barrier, eV": {"r²SCAN": 0.41, "PBEsol": 0.24, "RPBE": 0.38, "spread": "0.17 eV, or 51% of their mean size"}, "form 1 isn't on this route, whose barrier from its own lowest form is, in eV": {"r²SCAN": 0.05, "PBEsol": 0.12, "RPBE": 0.08}, "rates": {"r²SCAN unstable mode, i THz": 1.7, "r²SCAN Vineyard prefactor from form 1, in the fixed cell, THz": 6.6, "log10 of the passages over one such saddle each way, per second, over the number of defects in the lowest form": {"100 °C": {"r²SCAN": 7.3, "PBEsol": 9.6, "RPBE": 7.7, "spread": 2.3}, "300 °C": {"r²SCAN": 9.2, "PBEsol": 10.7, "RPBE": 9.5, "spread": 1.5}, "400 °C": {"r²SCAN": 9.8, "PBEsol": 11.0, "RPBE": 10.0, "spread": 1.2}}}, "log10 of the defect's own diffusion coefficient at 300 °C, in cm²/s": {"r²SCAN": -5.9, "PBEsol": -4.7, "RPBE": -5.5}, "limiting saddle, in r²SCAN": {"moving atoms": [{"element": "Si", "off the straight line": 0.18, "neighbours": {"Si": "1 at 2.35, 1 at 2.49, 1 at 2.64", "Ti": "1 at 2.60, 1 at 2.75"}, "Bader charge": -0.27}, {"element": "Si", "off the straight line": 0.14, "neighbours": {"Si": "2 at 2.33, 1 at 2.49", "Ti": "1 at 2.74, 1 at 2.87"}, "Bader charge": -0.26}], "structure": {"elements, in order": "Si25Ti10Si36Ti20", "positions": [[-3.5269, 10.686, 6.5], [-3.5269, 7.5597, 6.866], [5.2904, 6.7349, 8.4463], [-3.5269, 11.2484, 8.8123], [-3.5269, 9.0223, 9.6532], [0.0, 10.686, 6.5], [0.0, 7.5597, 6.866], [0.0, 14.3747, 8.4463], [0.0, 11.2484, 8.8123], [0.0, 9.0223, 9.6532], [1.7635, 3.0462, 6.5], [-7.0539, 7.5597, 6.866], [1.7635, 6.7349, 8.4463], [1.7635, 3.6086, 8.8123], [-7.0539, 9.0223, 9.6532], [3.5269, 10.686, 6.5], [3.5269, 7.5597, 6.866], [-5.2904, 6.7349, 8.4463], [3.5269, 11.2484, 8.8123], [3.5269, 9.0223, 9.6532], [-1.7635, 3.0462, 6.5], [7.0539, 7.5597, 6.866], [-1.7635, 6.7349, 8.4463], [-1.7635, 3.6086, 8.8123], [7.0539, 9.0223, 9.6532], [-1.7635, 12.6163, 7.5185], [-1.7635, 9.3181, 7.7938], [1.7635, 12.6163, 7.5185], [1.7635, 9.3181, 7.7938], [3.5269, 4.9765, 7.5185], [-5.2904, 9.3181, 7.7938], [-3.5269, 4.9765, 7.5185], [5.2904, 9.3181, 7.7938], [0.0, 4.9765, 7.5185], [0.0, 1.6783, 7.7938], [-1.7555, 13.5433, 10.0253], [5.3006, 5.0936, 11.6195], [-3.5163, 9.6262, 12.0084], [7.0225, 7.4029, 12.8496], [-1.7411, 11.8678, 13.1215], [-2.6463, 11.2264, 15.1946], [-3.5141, 7.7139, 15.1321], [1.7744, 13.5383, 10.0295], [0.0246, 12.7283, 11.6105], [0.011, 9.624, 11.9915], [-7.0587, 7.418, 12.845], [1.773, 11.8538, 13.2717], [-0.0346, 11.1098, 14.7956], [0.0346, 7.6331, 15.1383], [3.5219, 5.9009, 10.0275], [1.7407, 5.0923, 11.6147], [1.7584, 1.9776, 12.0006], [3.5397, 7.4174, 12.8581], [3.5087, 4.2241, 13.0547], [1.5931, 3.3559, 14.7776], [-7.0696, 7.6783, 15.1376], [-3.5325, 5.8953, 10.032], [-5.288, 5.0806, 11.6338], [3.5239, 9.6345, 12.0008], [-3.5254, 7.4242, 12.8404], [-3.5348, 4.1977, 13.2961], [3.5078, 11.1437, 14.8194], [3.5456, 7.7466, 15.1618], [-0.0138, 5.9001, 10.0235], [-1.7792, 5.0839, 11.6177], [-1.774, 1.9838, 11.9939], [0.0266, 7.4078, 12.8416], [-0.0399, 4.2388, 13.224], [-1.7386, 3.4987, 14.8061], [7.0229, 7.6671, 15.153], [3.7371, 4.0586, 15.364], [-1.7584, 10.9583, 10.6573], [-5.2914, 7.6673, 10.9949], [-1.7156, 9.2169, 13.8414], [5.2705, 5.9584, 14.1249], [1.7664, 10.9655, 10.6677], [-1.7604, 7.6599, 10.9891], [1.7552, 9.249, 13.8568], [-0.0252, 13.6529, 14.0956], [3.5243, 3.3049, 10.6574], [-0.0016, 0.0259, 10.9984], [-5.2943, 9.2547, 13.8691], [1.8215, 5.9828, 14.1075], [-3.5298, 3.3226, 10.6678], [1.7707, 7.6653, 10.9865], [5.2914, 9.2381, 13.8291], [-5.2874, 6.0299, 14.109], [-0.0027, 3.3241, 10.6701], [5.2851, 7.6704, 10.9773], [-0.0327, 1.5971, 13.8585], [-1.7662, 6.0203, 14.0999]]}}}, "across [100]": {"the hops in one period of r²SCAN's route, each in some orientation and sense": [7, 5, 6], "limiting hop": {"r²SCAN": 7, "PBEsol": 7, "RPBE": 7}, "migration barrier, eV": {"r²SCAN": 1.12, "PBEsol": 0.99, "RPBE": 1.0, "spread": "0.13 eV, or 12% of their mean size"}, "rates": {"r²SCAN unstable mode, i THz": 2.7, "r²SCAN Vineyard prefactor from form 1, in the fixed cell, THz": 4.1, "log10 of the passages over one such saddle each way, per second, over the number of defects in the lowest form": {"100 °C": {"r²SCAN": -2.5, "PBEsol": -0.8, "RPBE": -0.9, "spread": 1.7}, "300 °C": {"r²SCAN": 2.8, "PBEsol": 3.9, "RPBE": 3.8, "spread": 1.1}, "400 °C": {"r²SCAN": 4.2, "PBEsol": 5.2, "RPBE": 5.1, "spread": 1.0}}}, "log10 of the defect's own diffusion coefficient at 300 °C, in cm²/s": {"r²SCAN": -11.2, "PBEsol": -10.3, "RPBE": -10.1}, "limiting saddle, in r²SCAN": {"moving atoms": [{"element": "Si", "neighbours": {"Si": "1 at 2.28, 1 at 2.89", "Ti": "1 at 2.46, 1 at 2.49"}, "Bader charge": -0.3}, {"element": "Si", "off the straight line": 0.42, "neighbours": {"Si": "1 at 2.28, 1 at 2.31", "Ti": "1 at 2.58, 1 at 2.81"}, "Bader charge": -0.22}], "structure": {"elements, in order": "Si25Ti10Si36Ti20", "positions": [[-3.5269, 10.686, 6.5], [-3.5269, 7.5597, 6.866], [5.2904, 6.7349, 8.4463], [-3.5269, 11.2484, 8.8123], [-3.5269, 9.0223, 9.6532], [0.0, 10.686, 6.5], [0.0, 7.5597, 6.866], [0.0, 14.3747, 8.4463], [0.0, 11.2484, 8.8123], [0.0, 9.0223, 9.6532], [1.7635, 3.0462, 6.5], [-7.0539, 7.5597, 6.866], [1.7635, 6.7349, 8.4463], [1.7635, 3.6086, 8.8123], [-7.0539, 9.0223, 9.6532], [3.5269, 10.686, 6.5], [3.5269, 7.5597, 6.866], [-5.2904, 6.7349, 8.4463], [3.5269, 11.2484, 8.8123], [3.5269, 9.0223, 9.6532], [-1.7635, 3.0462, 6.5], [7.0539, 7.5597, 6.866], [-1.7635, 6.7349, 8.4463], [-1.7635, 3.6086, 8.8123], [7.0539, 9.0223, 9.6532], [-1.7635, 12.6163, 7.5185], [-1.7635, 9.3181, 7.7938], [1.7635, 12.6163, 7.5185], [1.7635, 9.3181, 7.7938], [3.5269, 4.9765, 7.5185], [-5.2904, 9.3181, 7.7938], [-3.5269, 4.9765, 7.5185], [5.2904, 9.3181, 7.7938], [0.0, 4.9765, 7.5185], [0.0, 1.6783, 7.7938], [-1.7636, 13.5434, 10.0315], [5.2873, 5.0918, 11.6032], [-3.5252, 9.646, 11.9981], [7.0591, 7.436, 12.8123], [-1.7471, 11.8365, 13.2537], [-3.5393, 11.0937, 14.7243], [-3.5404, 7.6686, 15.1195], [1.7669, 13.5293, 10.0326], [0.0005, 12.7259, 11.6165], [-0.024, 9.654, 11.9846], [-7.0482, 7.4335, 12.8262], [1.7563, 11.8642, 13.2794], [-0.0338, 11.1641, 14.798], [-0.0606, 7.6508, 15.1926], [3.5265, 5.9036, 10.0424], [1.7586, 5.0794, 11.5878], [1.7652, 2.0075, 11.9971], [3.5442, 7.5159, 13.1279], [3.5257, 4.2215, 13.2012], [1.8081, 3.4963, 14.7514], [-7.0479, 7.67, 15.1227], [-3.5291, 5.8906, 10.0313], [-5.2944, 5.0768, 11.6249], [3.5271, 9.5924, 12.0159], [-3.5344, 7.4316, 12.8234], [-3.5337, 4.2061, 13.2572], [3.5333, 11.1174, 14.7754], [2.0975, 7.9336, 15.9806], [-0.0006, 5.9042, 10.0362], [-1.7684, 5.0829, 11.6143], [-1.7459, 2.0079, 11.9886], [-0.02, 7.4481, 12.8419], [-0.0278, 4.1753, 13.2732], [-1.7817, 3.5093, 14.7981], [7.0258, 7.6711, 15.1112], [3.511, 6.17, 15.6798], [-1.7684, 10.9673, 10.6536], [-5.2906, 7.6676, 10.9837], [-1.7652, 9.2546, 13.8481], [5.3502, 5.9722, 14.063], [1.7659, 10.9556, 10.6754], [-1.7692, 7.6703, 10.9843], [1.6879, 9.3097, 13.8393], [-0.003, 13.6819, 14.0893], [3.5284, 3.3107, 10.6483], [0.0028, 0.0305, 10.9837], [-5.2911, 9.2542, 13.84], [1.6853, 5.9835, 13.994], [-3.5309, 3.3146, 10.672], [1.786, 7.6663, 11.0335], [5.3371, 9.2813, 13.8352], [-5.2905, 6.0181, 14.0941], [0.0007, 3.3199, 10.6541], [5.2713, 7.6757, 11.002], [0.0016, 1.597, 13.8413], [-1.7854, 6.0122, 14.0792]]}}}}, "for reference, copper's adatom on (111), calculated alike": {"migration barrier, eV": {"r²SCAN": 0.05, "PBEsol": 0.05, "RPBE": 0.05}, "activation energy, with its formation, eV": {"r²SCAN": 0.94, "PBEsol": 0.99, "RPBE": 0.75}}, "doubts": ["Some of these results are doubtful; see the notes after them."], "notes_on_the_results": {"doubts": ["We chose this cut among ideal ones. ", "In r²SCAN the Si adatom on (021) forms for under 0.15 eV, so in equilibrium this face wouldn't stay as it was cut."]}, "run_times": ["r²SCAN relaxation of the crystal, and its stresses in each functional, in the DFT code (6 atoms): 96 s on 16 vCPUs (AMD EPYC).", "r²SCAN relaxation of the clean face in the DFT code (18 atoms): 24 s on 16 vCPUs (AMD EPYC).", "r²SCAN relaxation (90 atoms): 33 s on 16 vCPUs (AMD EPYC).", "r²SCAN single point, with a search for lower electronic states, in the DFT code, 14 runs (90 to 91 atoms): 16 to 24 s each on one H200.", "PBEsol single point, with a search for lower electronic states, in the DFT code, 14 runs (90 to 91 atoms): 10 to 19 s each on one H200.", "RPBE single point, with a search for lower electronic states, in the DFT code, 14 runs (90 to 91 atoms): 12 to 21 s each on one H200.", "r²SCAN vibrations in the DFT code, 5 runs (90 to 91 atoms): 45 to 351 s each on one H200.", "search for forms and paths on a learned potential (91 atoms): 1,775 s on 16 vCPUs (AMD EPYC).", "r²SCAN single points on proposed structures in the DFT code, 4 runs (91 atoms): 119 to 232 s each on 16 vCPUs (AMD EPYC).", "r²SCAN relaxation, 6 runs (91 atoms): 9 to 14 s each on one H200.", "r²SCAN relaxation (91 atoms): 9 s on one H100.", "r²SCAN climbing-image elastic band in the DFT code, 10 runs (91 atoms): 21 to 38 s each on one H200."]}